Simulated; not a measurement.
{"title": "CHF₃ breaking its C–F bond, on bare Ta(110)", "sort": "an etchant's dissociation", "process": "chemical etching, by neutral molecules or atoms in a vacuum, with no ions, light or solvent", "equation": "the surface + CHF₃(g) → CHF₂ (on 3 Ta) + F (on 3 Ta)", "notation": "A star marks an atom that is bound to the rest of the solid, a dot a dangling bond, and (g) one molecule or atom in the gas.", "surface": "bare Ta(110).", "molecules": ["CHF₃, trifluoromethane"], "series": [{"series": "A molecule breaks one of its bonds on a bare surface (the surface: bare Ta(110))", "what_changes": "the etchant", "here": "CHF₃"}, {"series": "A molecule breaks one of its bonds on a bare surface (the etchant: CHF₃)", "what_changes": "the surface and its site", "here": "bare Ta(110)"}], "method": {"slab": "The slab was cut from the bulk crystal, with 4 atomic layers. The lowest 2 are held at the bulk's places. For this record DFT relaxed all but the 32 held atoms of the slab's 64 (Ta₆₄), in a periodic cell of 11.41 by 11.41 Å at 109° (1.23 nm²) that is 25 Å high.", "dft": "Plane-wave PAW DFT, with a cutoff of 570 eV (around which the plane waves fade out), a 3×3 mesh of k-points shifted from Γ by 0.5 and 0.5 of a step, Gaussian smearing of 0.2 eV and a dipole correction. Each gas is one molecule in a box, at the same cutoff. Structures were converged on r²SCAN+rVV10's own forces, to 0.03 eV/Å unless a doubt says otherwise, by our optimiser, in which a learned potential only chooses the next point. Each energy is then a single point with a search for lower electronic states, magnetic ones included. The values in rev-vdW-DF2 and RPBE are such single points on r²SCAN+rVV10's structures, and not those methods' own minima or saddles. RPBE has no dispersion term, so can put a state that dispersion binds, as it does a large adsorbed molecule, far too high.", "search": "Paths were searched with the potential PET-MAD (PET-MAD-S 1.6, learned from r²SCAN without spin), with D3(BJ) added. From 3 choices of reacting atoms it relaxed 300 poses with the bonds half made, tried to climb from 54 of them to saddles, and drove the bonds from 30 other starts, and found 42 paths, repeats included. The choices were of these sorts: with only F drawn to Ta; with F drawn to Ta and C to Ta. 8 of the lowest paths were then tried in DFT. A path, or another reaction altogether, may exist. Beside those counts, a second search from 40 new starts, with another learned potential, offered DFT no further path. The lowest product was sought from poses of the whole gas, and then by 386 relaxations in another learned potential, with the fragments set down at random sites or as in like cases' products. DFT relaxed 3 of the forms that those searches gave. The times that are listed leave out those searches' runs on the potentials.", "zero_point_terms": "They are harmonic, from the vibrations of 7 atoms at and around the reacting bonds, with all the others held.", "warnings": "The optimiser's points go through the program's interface for dynamics, which can warn of a trajectory's energy whenever the search jumps to an unrelated structure. A real change of electronic state at a given structure shows against its single point, and is then listed as a doubt."}, "known_errors": ["This sort of step hasn't been checked against measurements. Where 17 saddles from the same search were set against experiments, mostly for small molecules on silicon and metals, r²SCAN+rVV10's energy from the gas was off by 0.38 eV on average (70% of their mean size), and too low in 16. In a related check of 14 measured bonds of H, O, Cl and I atoms to metals, r²SCAN+rVV10 overbound by a mean 12% (28% in the four with a halogen), where RPBE erred by 5%.", "In a random 44 steps with a whole barrier, a harder search from another seed moved that by a mean 0.04 eV (3%), and lowered no highest saddle by over 0.05 eV, but in two it found only a barrier 0.3 or 0.5 eV (5 or 48%) higher. Of eight with a partial or stray path, it lowered one by 1.05 eV (75% of those barriers' mean). Of 11 with no barrier, it gave a saddle in one. ", "Energies are electronic ones, extrapolated to no smearing, with no zero-point, thermal or entropy terms and no spin–orbit coupling. They hold for this slab and coverage, and the slab's size wasn't varied for this case."], "reacting_bonds": {"mechanism_searched": "One C–F bond parts. The halves were drawn towards open atoms of the surface, but are free to end anywhere, or to part further.", "where_the_product's_search_began": "with F drawn to Ta and C to Ta", "bonds_to_break": ["F67–C65"], "pairs_that_the_search_drew_together": ["Ta49–F67", "Ta54–C65"]}, "outcome": "No path for this step was found, so the barrier is unknown. The search ended thus: “The search hadn't ended after 286 DFT calculations.” The product is the lowest that a separate search with the potential found, relaxed by DFT. At another site the product's fragments didn't hold, but parted further as DFT relaxed them, for a reaction energy of -8.82 eV in r²SCAN+rVV10.", "values": [{"quantity": "barrier", "definition": "No path was found.", "eV": null}, {"quantity": "adsorption energy", "definition": "The energy of the adsorbed complex less that of the reactants apart. It's negative where the gas binds, before it reacts. Only places near the reacting sites were searched.", "eV": {"r²SCAN+rVV10": -0.21, "rev-vdW-DF2": -0.11, "RPBE": 0.21}, "agreement": "The slab's 2 methods with dispersion agree on the sign, and span 0.10 eV, or 48% of r²SCAN+rVV10's value. RPBE, without dispersion, has the opposite sign to r²SCAN+rVV10.", "zero_point_term_to_add_eV": {"r²SCAN+rVV10": 0.01}}, {"quantity": "reaction energy", "definition": "The energy of the surface after the step less that of the reactants apart. It's negative where the step releases energy.", "eV": {"r²SCAN+rVV10": -3.01, "rev-vdW-DF2": -2.44, "RPBE": -1.53}, "agreement": "The slab's 2 methods with dispersion agree on the sign, and span 0.57 eV, or 19% of r²SCAN+rVV10's value. RPBE, without dispersion, has the same sign as r²SCAN+rVV10.", "zero_point_term_to_add_eV": {"r²SCAN+rVV10": -0.09}}], "states": {"about": "All of these are r²SCAN+rVV10's, unless a key names another method. An atom's number is its place in the cell, and a bonded neighbour is any atom within about 1.3 times the sum of the covalent radii, which at a saddle can be a mere contact. Energies count from the surface before the step, with any arriving gas far away. Stiff vibrations are the harmonic ones above 1300 cm⁻¹, of the atoms around the reacting bonds alone. Where a molecule has no bound empty level, its LUMO is a state of its box. A d band's centre is taken from 10 eV below the Fermi level to 5 eV above. The dipole is the whole cell's, and is positive where its positive end is on top.", "in_order": [{"state": "the surface before the step", "is": "a minimum", "bonded_neighbours_Å": {"Ta49": "10 Ta at 2.78 to 3.29", "Ta54": "10 Ta at 2.78 to 3.29"}, "bader_charges_e": {"Ta49": -0.13, "Ta54": -0.13}, "work_function_eV": 4.98, "d_band_centres_from_the_fermi_level_eV": {"Ta49": 0.65, "Ta54": 0.65}, "dipole_e_Å": 0.04}, {"state": "the arriving gas", "is": "a molecule of CHF₃", "lengths_Å": {"F67–C65": 1.34}, "stiff_vibrations_per_cm": [1378, 1383, 3103], "bonded_neighbours_Å": {"C65": "H66 1.09, F68 1.34, F67 1.34, F69 1.34", "F67": "C65 1.34"}, "bader_charges_e": {"C65": 1.93, "F67": -0.67}, "homo_lumo_gap_eV": {"r²SCAN+rVV10": 9.86}}, {"state": "the adsorbed complex", "is": "a minimum off the path, the lowest that was found with the gas whole, which may lie at another site", "energy_eV": -0.21, "lengths_Å": {"F67–C65": 1.37, "F67–Ta54": 2.71, "C65–Ta54": 3.68}, "stiff_vibrations_per_cm": [1353, 1383, 3098], "bonded_neighbours_Å": {"Ta54": "10 Ta at 2.82 to 3.30", "C65": "H66 1.09, F68 1.33, F69 1.33, F67 1.37", "F67": "C65 1.37"}, "bader_charges_e": {"Ta54": 0.01, "C65": 1.89, "F67": -0.71, "sum over the atoms from the gas": -0.07}, "work_function_eV": 4.83, "dipole_e_Å": 0.15}, {"state": "the surface after the step", "is": "a minimum", "energy_eV": -3.01, "lengths_Å": {"F67–C65": 2.77, "Ta49–F67": 2.2, "Ta54–C65": 2.29}, "stiff_vibrations_per_cm": [3037], "bonded_neighbours_Å": {"Ta49": "F67 2.20, 10 Ta at 2.79 to 3.36", "Ta54": "C65 2.29, F67 2.31, 10 Ta at 2.80 to 3.36", "C65": "H66 1.09, F69 1.45, F68 1.47, Ta54 2.29, Ta58 2.67", "F67": "Ta49 2.20, Ta50 2.20, Ta54 2.31"}, "bader_charges_e": {"Ta49": 0.15, "Ta54": 0.42, "C65": 0.47, "F67": -0.79, "sum over the atoms from the gas": -1.57}, "work_function_eV": 4.59, "dipole_e_Å": 0.3, "other_bonds_since_the_reactants": "Ta50–F67, Ta53–F68, Ta54–F67, Ta58–C65 and Ta58–F69 formed"}]}, "structures": {"about": "Positions in Å of the reacting groups and the atoms that hold them, with the vacuum along +z. The minima and saddles are r²SCAN+rVV10's. The slab is periodic in its plane, so two bonded atoms may be printed a cell apart.", "the surface before the step": "Ta49 3.80 5.38 12.88; Ta50 2.85 8.07 12.89; Ta53 6.66 5.38 12.89; Ta54 5.71 8.07 12.88; Ta58 8.56 8.07 12.89", "the surface after the step": "Ta49 3.78 5.38 12.93; Ta50 2.80 8.16 12.89; Ta53 6.67 5.24 12.97; Ta54 5.76 8.10 12.98; Ta58 8.56 8.14 13.02; C65 6.81 7.39 14.89; H66 6.31 7.81 15.77; F67 4.13 7.08 14.27; F68 6.71 5.94 15.13; F69 8.22 7.59 15.19"}, "run_times": ["search for the step's paths with the learned potential PET-MAD and D3(BJ), 2 runs (69 atoms): 2,415 to 2,419 s each on 16 vCPUs (AMD EPYC).", "starts for a second search with the learned potential PET-MAD and D3(BJ), 2 runs (69 atoms): 169 to 199 s each on 8 vCPUs (AMD EPYC, Intel Xeon).", "searches for saddles and their ends with a learned potential, and not DFT, 2 runs (69 atoms): 37 to 43 s each on one shared H100.", "r²SCAN+rVV10 relaxation, with the learned potential PET-MAD choosing the steps, 9 runs (64 to 69 atoms): 376 to 5,404 s each on 16 vCPUs (AMD EPYC, AMD EPYC 9755, Intel Xeon, Intel Xeon 6975P-C).", "r²SCAN+rVV10 single point, with a search for lower electronic states, 9 runs (64 to 69 atoms): 1,605 to 3,582 s each on 16 vCPUs (AMD EPYC, AMD EPYC 9755, Intel Xeon, Intel Xeon 6975P-C).", "r²SCAN+rVV10 relaxation of a molecule in the DFT code, with the learned potential PET-MAD choosing the steps (5 atoms): 20 s on 8 vCPUs (AMD EPYC).", "r²SCAN+rVV10 single point of a molecule in the DFT code, with a search for lower electronic states (5 atoms): 22 s on 8 vCPUs (AMD EPYC).", "r²SCAN+rVV10 search for saddles and their ends in the DFT code, with the learned potential PET-MAD choosing the steps, 2 runs (69 atoms): 54,056 to 54,094 s each on 16 vCPUs (AMD EPYC, Intel Xeon).", "search for the lowest product with the learned potential PET-MAD and D3(BJ) (69 atoms): 385 s on 16 vCPUs (Intel Xeon).", "rev-vdW-DF2 single point of a molecule in the DFT code, with a search for lower electronic states (5 atoms): 11 s on 8 vCPUs (AMD EPYC).", "RPBE single point of a molecule in the DFT code, with a search for lower electronic states (5 atoms): 7 s on 8 vCPUs (AMD EPYC).", "rev-vdW-DF2 single point, with a search for lower electronic states, 4 runs (64 to 69 atoms): 1,029 to 1,494 s each on 16 vCPUs (AMD EPYC, Intel Xeon 6975P-C).", "RPBE single point, with a search for lower electronic states, 4 runs (64 to 69 atoms): 1,428 to 2,756 s each on 16 vCPUs (Intel Xeon, Intel Xeon 6975P-C, Intel Xeon Platinum 8375C).", "r²SCAN+rVV10 force constants by finite differences in the DFT code, 4 runs (64 to 69 atoms): 1,072 to 7,530 s each on 16 vCPUs (AMD EPYC 9755, Intel Xeon, Intel Xeon 6975P-C, Intel Xeon Platinum 8488C).", "r²SCAN+rVV10 force constants by finite differences in the DFT code (5 atoms): 59 s on 8 vCPUs (AMD EPYC)."]}